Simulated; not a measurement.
{"formula": "MoO3", "space_group": "P2_1/c", "property": "band gap", "method": {"name": "HSE06, without phonons or spin–orbit coupling, but for the values that name the coupling", "program": "dft", "known_error": "In our tests on 25 oxides of early transition metals to which it gave 2 to 4 eV, HSE06 missed the measured gap, mostly an edge of absorption, by 0.4 eV on average, and was usually too wide."}, "values": {"band_gap_eV": 2.83, "gap_type": "direct", "valence_top_at": "Γ", "conduction_bottom_at": "Γ", "least_direct_gap_eV": 2.83, "band_gap_with_spin_orbit_eV": 2.82}, "measured": ["Measured on MoO3 (orthorhombic alpha-MoO3, Pnma): band gap 3.2 eV.", "Measured on MoO3 (α, Pnma): band gap 3.1 eV.", "Measured on MoO3 (α, orthorhombic): band gap 3.0 eV (bulk, approximate value).", "Measured on MoO3 (orthorhombic alpha-MoO3, Pnma): smallest direct gap 3.2 eV (nanostructure, diffuse reflectance spectroscopy)."], "structure": {"cell": {"a": 7.19, "b": 7.621, "c": 10.529, "beta": 131.95}, "sites": [["Mo", "4e", 0.0381, 0.0437, 0.2871], ["Mo", "4e", 0.4582, 0.5352, 0.7084], ["O", "4e", 0.0226, 0.239, 0.7297], ["O", "4e", 0.2074, 0.0135, 0.9976], ["O", "4e", 0.2139, 0.0536, 0.5039], ["O", "4e", 0.2838, 0.5354, 0.2831], ["O", "4e", 0.2859, 0.5361, 0.7879], ["O", "4e", 0.4901, 0.7389, 0.2074]], "relaxed_in": "r²SCAN", "starting_structure": "a calculated one from the Materials Project"}, "ground_state": {"method": "r²SCAN", "program": "dft", "energy_above_hull_meV_per_atom": 0, "band_gap_eV": 1.96, "magnetic_order": "none"}, "notes_on_the_results": {"notes": ["The gap with spin–orbit coupling is HSE06's, less the 0.01 eV that the coupling takes from the gap in r²SCAN on this structure."]}, "run_times": {"this_property": ["HSE06 single point (32 atoms, 24 k-points): 3.1 min on 16 vCPUs (AMD EPYC).", "r²SCAN+SOC single point with band energies (32 atoms, 24 k-points, with a search for the band edges): 16 min on 16 vCPUs (AMD EPYC).", "Together these used 5.2 vCPU-hours.", "Of these, the runs added for a study of the band edges with spin–orbit coupling used 4.4 vCPU-hours."]}}